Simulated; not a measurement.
{"formula": "SmPd2Al3", "space_group": "P6/mmm", "property": "relaxed structure and ground state", "method": {"name": "optB88-vdW", "program": "VASP 6.6.1", "in_general": "The crystal is relaxed with density functional theory in VASP, a plane-wave PAW code, using optB88-vdW, a nonlocal van der Waals functional, with spin. DFT starts from a learned potential's guess (PET-MAD or PET-OMat) where that lies near the starting structure, and from the starting structure too where the guess goes far. A few collinear magnetic orders are tried wherever a moment survives, and the relaxation keeps the starting symmetry unless such an order lowers it. All this is at 0 K, for perfectly ordered crystals, without zero-point energy, spin–orbit coupling or a Hubbard U. VASP gives the energies, forces and stresses, and our own optimiser moves the atoms and the cell, with the stress corrected for the finite cutoff.", "caveats": ["Holding 4f in the core can leave false steps in formation energy against La and Lu, which keep it in the valence. We haven't measured them in optB88-vdW. A frozen 4f shell overstates the lanthanides' contraction. In our r²SCAN tests against measured cells, insulators' volumes were typically 2% too large with Pr or Nd and 1 to 2% too small with Dy to Tm, against 0.5% too large with Y, La or Lu.", "Our PAW files hold the 4f electrons of Sm in the core, as those of a trivalent ion, so its 4f moments and levels are left out unless a method treats that shell by name."]}, "notes": ["Sm is calculated as trivalent, with its 4f electrons held in the core, so their moment and levels are left out.", "Holding 4f in the core can leave false steps in formation energy against La and Lu, which keep it in the valence. We haven't measured them in optB88-vdW. A frozen 4f shell overstates the lanthanides' contraction. In our r²SCAN tests against measured cells, insulators' volumes were typically 2% too large with Pr or Nd and 1 to 2% too small with Dy to Tm, against 0.5% too large with Y, La or Lu."], "structure": {"cell": {"a": 5.433, "c": 4.229}, "sites": [["Sm", "1a", 0, 0, 0], ["Pd", "2c", "1/3", "2/3", 0], ["Al", "3g", 0.5, 0, 0.5]], "relaxed_in": "optB88-vdW", "starting_structure": "a measured one from the Crystallography Open Database", "before_relaxation": {"space_group": "P6/mmm", "cell": {"a": 5.413, "c": 4.2}, "sites": [["Sm", "1a", 0, 0, 0], ["Pd", "2c", "1/3", "2/3", 0], ["Al", "3g", 0.5, 0, 0.5]]}}, "values": {"volume_Å3_per_atom": 18.02, "density_g_per_cm3": 6.82, "formation_energy_eV_per_atom": -0.863, "band_gap_eV": 0.0, "magnetic_order_without_4f_moments": "none"}, "measured": ["Measured at an unlisted temperature: a = 5.413 Å and c = 4.200 Å (Physik (Berlin) 186, 661, 1993; COD 1522065). The relaxed volume is 1.4% larger."], "notes_on_the_results": {"notes": ["Relaxed SmPd₂Al₃: space group P6/mmm, 6 atoms in the primitive cell, 18.02 Å³ per atom, 6.82 g/cm³", "Neighbours: Sm has 6 Pd at 3.14 Å and 12 Al at 3.44 Å. Pd has 6 Al at 2.63 Å, 3 Pd at 3.14 Å and 3 Sm at 3.14 Å. Al has 4 Pd at 2.63 Å, 4 Al at 2.72 Å and 4 Sm at 3.44 Å [icosahedron].", "Formation energy: −0.863 eV per atom, from rhombohedral Sm (space group R-3m), fcc Pd (space group Fm-3m, ferromagnetic in optB88-vdW, unlike the real metal) and fcc Al (space group Fm-3m).", "Magnetism: no moments. No lower state came from starting with parallel spins. Sm's 4f moment is left out, since its 4f electrons are held in the core.", "Band gap (optB88-vdW): none, so it is a metal. The density of states at the Fermi level, averaged over about 0.1 eV, is 0.45 per eV per atom."]}, "run_times": {"this_calculation": ["The learned potential PET-OMat, first guess at the structure, which DFT may not use (6 atoms): 8 s on 4 vCPUs (AMD EPYC).", "VASP, optB88-vdW single point, 4 runs (6 atoms): from 22 s (288 k-points, light settings) to 40 s (640 k-points) on 16 vCPUs (AMD EPYC), summing to 2.1 min.", "The learned potential PET-OMat, finite-difference Hessian to precondition DFT's relaxation, 2 runs (6 atoms): 10 to 11 s each on 4 vCPUs (AMD EPYC).", "VASP, optB88-vdW relaxation, 2 runs (6 atoms): 49 s (252 k-points, 2 steps) and 2.0 min (640 k-points, 3 steps) on 16 vCPUs.", "VASP, optB88-vdW single point with band energies (6 atoms, 441 k-points, bands at 116 k-points): 60 s on 16 vCPUs (Intel Xeon).", "Together these used 96 vCPU-minutes."]}}